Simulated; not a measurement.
{"formula": "Li5GaO4", "space_group": "Pbca", "property": "spin–orbit splittings at the band edges", "method": {"name": "r²SCAN with spin–orbit coupling", "program": "dft", "known_error": "In our tests on 11 semiconductors with no atom heavier than tellurium, r²SCAN's split-off energies were typically 5% under the measured ones (in Carrier and Wei, arXiv:cond-mat/0403409), while its gaps are usually too narrow, and its spin splittings have had only one test against measurement (Sakano et al., arXiv:1205.3005)."}, "notes": ["The bands, and so the gap, were made self-consistent with spin–orbit coupling, with no atom moved.", "The crystal has an inversion, which with time reversal keeps every level twofold, so no band's spins are split.", "The remaining notes are on the crystal's structure and ground state.", "The gap in r²SCAN is typically 20 to 30% too narrow, by our tests."], "structure": {"cell": {"a": 9.046, "b": 9.135, "c": 9.115}, "sites": [["Li", "8c", 0.1032, 0.1568, 0.1184], ["Li", "8c", 0.1044, 0.6465, 0.8729], ["Li", "8c", 0.127, 0.1211, 0.8543], ["Li", "8c", 0.164, 0.1202, 0.3927], ["Li", "8c", 0.1401, 0.6063, 0.6113], ["Ga", "8c", 0.1175, 0.6175, 0.1453], ["O", "8c", -0.0005, 0.7439, 0.0325], ["O", "8c", 0.0131, 0.0049, 0.2497], ["O", "8c", 0.2385, 0.7453, 0.2491], ["O", "8c", 0.2446, 0.5338, 0.0083]], "relaxed_in": "r²SCAN", "starting_structure": "a measured one from the Crystallography Open Database"}, "values": {"r²SCAN_gap_without_the_coupling_eV": 4.62, "r²SCAN_gap_with_the_coupling_eV": 4.61, "valence_top_at": "Γ", "conduction_bottom_at": "Γ", "valence_spin_splitting_meV": 0, "valence_spin_splitting_coefficient_α_eV_Å": 0, "conduction_spin_splitting_meV": 0, "conduction_spin_splitting_coefficient_α_eV_Å": 0}, "ground_state": {"method": "r²SCAN", "program": "dft", "energy_above_hull_meV_per_atom": 0, "magnetic_order": "none"}, "notes_on_the_results": {"notes": ["Without the coupling, neither edge is a threefold level that lies clear of the other bands, so no split-off energy is given."]}, "run_times": {"this_property": ["r²SCAN+SOC single point with band energies (80 atoms, 3×3×3 k-mesh, with a search for the band edges over many further k-points): 54 s on 16 vCPUs (AMD EPYC)."]}}